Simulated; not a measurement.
{"formula": "TiMoAuAl", "space_group": "Pmmm", "property": "plasma frequency and Fermi velocity", "method": {"name": "r²SCAN", "program": "The DFT code and BoltzTraP2 26.3.1", "known_error": "In our tests on 28 metals, its plasma frequencies missed the measured ones by 13% in the median and were mostly too high, most of all in the magnets Fe and FeSn, at 1.7 and 2.6 times the measured."}, "notes": ["BoltzTraP2 interpolated the bands from 1296 irreducible k-points. The sums over the Fermi surface are at 300 K, without spin–orbit coupling. The plasma frequency is Drude's, unscreened. All electrons are taken to have one mean free path λ, which isn't calculated. Correlations that make electrons heavier are left out."], "structure": {"cell": {"a": 3.423, "b": 4.107, "c": 4.429}, "sites": [["Ti", "1a", 0, 0, 0], ["Mo", "1f", 0.5, 0.5, 0], ["Au", "1d", 0.5, 0, 0.5], ["Al", "1g", 0, 0.5, 0.5]], "relaxed_in": "r²SCAN", "starting_structure": "a calculated one from the Alexandria database"}, "values": {"plasma_frequency_eV": 3.89, "rms_fermi_velocity_1e5_m_per_s": 4.0, "resistivity_times_mean_free_path_1e-16_ohm_m2": 14.3, "lowest_plasma_frequency_eV": 3.06, "highest_plasma_frequency_eV": 4.74, "resistivity_times_mean_free_path_along_best_axis_1e-16_ohm_m2": 10.6, "resistivity_times_mean_free_path_along_worst_axis_1e-16_ohm_m2": 20.8}, "ground_state": {"method": "r²SCAN", "program": "dft", "energy_above_hull_meV_per_atom": 37, "magnetic_order": "none"}, "notes_on_the_results": {"notes": ["The plasma frequency is 4.74 eV along a, 3.67 along b and 3.06 along c, with a root mean square of 3.89. On their own k-mesh, these sums have 0.56 states per eV and atom at the Fermi level.", "The resistivity times λ is 10.6 × 10⁻¹⁶ Ω m² along a, 14.8 along b and 20.8 along c, with a harmonic mean of 14.3."]}, "run_times": {"this_property": ["r²SCAN single point with band energies, 4 runs (4 atoms, 672 k-points): from 11 s (bands at 200 k-points) to 16 s (bands at 320 k-points) on 4 vCPUs (AMD EPYC), summing to 55 s.", "r²SCAN single point with band energies (4 atoms, 672 k-points, bands at 1,296 k-points): 6 s on 16 vCPUs (AMD EPYC).", "BoltzTraP2, band interpolation and Boltzmann transport, 3 runs (4 atoms, 4 bands): from 5 s (200 irreducible k-points) to 10 s (1,296 irreducible k-points) on 4 vCPUs (AMD EPYC), summing to 21 s.", "Together these used 6.7 vCPU-minutes."]}}